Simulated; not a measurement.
{"formula": "Tl3La2TmS6", "space_group": "C2/m", "property": "effective masses", "method": {"name": "r²SCAN+rVV10 without spin–orbit coupling or phonons, as the bare bands' conductivity masses, averaged over each edge's carriers at 300 K", "program": "Our DFT code and BoltzTraP2 26.3.1", "known_error": "We have no test with 4f electrons in the core, and in our tests against HSE06 with spin–orbit coupling, r²SCAN's mean masses were 8% off for the electrons of 12 semiconductors and 13% off for the holes of nine, which were mostly too light."}, "notes": ["A carrier's mass is the harmonic mean over directions.", "The distance to the next band is the least at one k-point, among the states within 0.1 eV of the edge.", "Spin–orbit coupling on its heavy atoms can change the masses markedly.", "Real 4f levels, which are left out, can lie within the gap, and then take the place of a band edge.", "Coordinates of k are in the reciprocal axes of the conventional cell.", "The remaining notes are on the crystal's structure and ground state.", "Tm is calculated as trivalent, with its 4f electrons held in the core, so their moment and levels are left out. Its PAW file is pslibrary's, regenerated with an added f projector that was set by agreement with VASP.", "Tm's empty 4f level may really lie below the conduction band, and narrow the gap.", "The gap in r²SCAN+rVV10 is typically 20 to 30% too narrow, by our tests.", "The ground state's values with spin–orbit coupling are our DFT code's without it, plus the changes that VASP finds in r²SCAN, since our DFT code can't add it with our PAW files that hold 4f electrons in the core."], "structure": {"cell": {"a": 7.186, "b": 12.428, "c": 7.767, "beta": 107.87}, "sites": [["Tl", "2a", 0, 0, 0], ["Tl", "4g", 0, 0.3322, 0], ["La", "4h", 0, 0.1667, 0.5], ["Tm", "2d", 0, 0.5, 0.5], ["S", "4i", 0.2531, 0, 0.7076], ["S", "8j", 0.2258, 0.3421, 0.7027]], "relaxed_in": "r²SCAN+rVV10", "starting_structure": "a calculated one from the Alexandria database"}, "values": {"electron_mass_mₑ": 0.86, "electron_masses_by_direction_mₑ": {"at 7° from the normal to the bc plane": 0.6, "along b": 0.82, "at 7° from c": 1.7}, "electron_density_of_states_mass_mₑ": 1.4, "effective_density_of_conduction_states_at_300_K_per_cm3": 4e+19, "conduction_bottom_at": "near k = (0.65, 0, −0.57)", "distance_to_the_next_conduction_band_eV": 0.26, "hole_mass_mₑ": 0.42, "hole_masses_by_direction_mₑ": {"normal to the ab plane": 0.25, "along a": 0.61, "along b": 0.62}, "hole_density_of_states_mass_mₑ": 0.44, "effective_density_of_valence_states_at_300_K_per_cm3": 7.3e+18, "valence_top_at": "zone-boundary point k = (0, 0, 0.5)", "distance_to_the_next_valence_band_eV": 1.03}, "ground_state": {"method": "r²SCAN+rVV10", "program": "our DFT code", "energy_above_hull_meV_per_atom": 19, "magnetic_order_without_4f_moments": "none"}, "run_times": {"this_property": ["Our DFT code, r²SCAN+rVV10 single point with band energies, 6 runs (12 atoms, 30 k-points): from 9 s (bands at 55 k-points) to 39 s (bands at 278 k-points) on 16 vCPUs, summing to 2.0 min.", "BoltzTraP2, band interpolation and Boltzmann transport (12 atoms, 4 bands, 699 irreducible k-points): 22 s on 4 vCPUs (AMD EPYC).", "Together these used 33 vCPU-minutes."]}}